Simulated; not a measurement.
{"formula": "Ca2Ru2O7", "space_group": "Fd-3m", "property": "vacancy", "of": {"defect": "Ca vacancy", "charge": 0}, "method": {"name": "r²SCAN supercell, relaxed in a fixed cell", "program": "dft", "known_error": "In 25 pure metals the vacancy's energy was 0.3 eV from the measured one on average and up to 1.1 eV off, and five vacancies other than O's in compounds with a gap were 0.2 to 1.1 eV too low; no alloy or metallic compound was checked, and of magnetic compounds only two oxides, whose O vacancies were 0.3 and 0.9 eV too high."}, "notes": ["It is in an antiferromagnetic supercell of 88 atoms that repeats every 10.2 Å.", "In the compound the chemical potential of Ca is at most its element's, and wherever it is lower, the vacancy costs less by as much.", "Only the neutral defect was calculated, though in a crystal with a gap a charged one may cost less.", "The remaining notes are on the crystal's structure and ground state.", "A real form can lie above another if it is made at high pressure or temperature. DFT can also misrank two forms, as r²SCAN puts rutile above anatase, and hcp Co above bcc.", "r²SCAN can choose the wrong magnetic order, or give one to a crystal that really has none."], "caution": "The crystal's structure or ground state is in some doubt; see the notes after the results.", "values": {"formation_energy_with_its_atom_put_in_its_element_eV": 9.21, "the_same_with_no_atom_moved_eV": 9.75, "element_as": "fcc Ca (space group Fm-3m)", "change_of_net_moment_muB": 2.0}, "structure": {"origin_choice": 2, "cell": {"a": 10.196}, "sites": [["Ca", "16c", 0, 0, 0], ["Ru", "16d", 0.5, 0.5, 0.5], ["O", "8a", 0.125, 0.125, 0.125], ["O", "48f", 0.4311, 0.125, 0.125]], "relaxed_in": "r²SCAN", "starting_structure": "a calculated one from the Materials Project"}, "ground_state": {"method": "r²SCAN", "program": "dft", "energy_above_hull_meV_per_atom": 9, "magnetic_order": "antiferromagnetic"}, "notes_on_the_results": {"notes": ["Relaxing moves the nearest atoms: 8 O by between 0.01 Å inwards and 0.10 Å outwards.", "The crystal's gap in r²SCAN is 0.15 eV, and the vacancy leaves no level deep in it, and no free electrons or holes.", "A learned potential (PET-OMat) gave DFT its first guess, and found no other low minimum by pushing the atoms around this vacancy. Four further starting structures for DFT had a new bond between two of the vacancy's anions. Those gave no clearly lower form. Also relaxed: the same site from a starting structure with bonded anions, 3.03 eV higher (its largest move is O's 1.40 Å, its shortest new contact is O–O at 1.43 Å and its highest filled level lies about 0.1 eV above the valence band); the same site from a starting structure with bonded anions, 3.21 eV higher (its largest move is O's 0.67 Å, its shortest new contact is O–O at 1.45 Å and its highest filled level lies about 0.1 eV above the valence band); the same site from a starting structure with bonded anions, 3.59 eV higher (its largest move is O's 0.72 Å, its shortest new contact is O–O at 1.45 Å and its highest filled level lies about 0.1 eV above the valence band).", "The remaining notes are on the crystal's structure and ground state.", "The crystal lies 9 meV per atom above another structure of this formula, one built by analogy with a form of Ca₂Os₂O₇, in space group Ima2.", "In its magnetic order, a distortion shifts atoms by up to 0.05 Å, which is averaged out in the structure that is given.", "Without a U, the gap in r²SCAN of a compound with moments on an open d shell can be several times too narrow.", "The ground state leaves out spin–orbit coupling, which is strong on Ru, and can change or remove the moments, and with them the order and any gap."]}, "run_times": {"this_property": ["The learned potential PET-OMat, relaxations of a supercell with a vacancy (87 atoms, 1 defect position): 63 s on 16 vCPUs (AMD EPYC).", "r²SCAN relaxation in a fixed cell, 6 runs (3×3×3 k-mesh, spin-polarised): from 4.8 min (88 atoms, 6 steps) to 11 min (87 atoms, 9 steps) on 16 vCPUs (AMD EPYC), summing to 50 min.", "r²SCAN single point, 7 runs (spin-polarised): from 30 s (44 atoms, 54 k-points) to 8.4 min (87 atoms, 3×3×3 k-mesh) on 16 vCPUs (AMD EPYC), summing to 28 min.", "Together these used 21 vCPU-hours.", "Its runs, timed or not, include those on the perfect crystal, but not any shared ones behind its element's energy."]}}